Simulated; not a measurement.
{"formula": "TaC", "space_group": "Fm-3m", "property": "surface energy and work function", "of": {"face": "(1 1 0)", "termination": "half a plane of TaC, with TaC at 1.58 Å beneath it as cut"}, "method": {"name": "r²SCAN on a slab", "program": "dft", "known_error": "In our r²SCAN tests, work functions were 0.2 eV too low on average and up to 0.7 (37 faces of 16 crystals), and five elements' mean surface energies within 21% of measurement; compounds' are untested."}, "notes": ["The surface stress is rough: in our test on one face of a metal, it went from 0.8 to 1.9 N/m with the mesh and the thickness.", "The cut leaves half of one plane on each side, and a face that ends in a whole plane can have very different values.", "The cut breaks 49.7 Ta–Ta (3.16 Å) and 28.4 Ta–C (2.23 Å) bonds per nm², for the two new faces together.", "The slab is bare and stoichiometric. A learned potential (PET-OMat) chose its cut and starting positions, from which r²SCAN relaxed it. A reconstruction may have been missed, and no other thickness was tried.", "The values leave out spin–orbit coupling."], "values": {"surface_energy_J_per_m2": 2.53, "work_function_eV": 3.75, "tensile_surface_stress_averaged_over_directions_N_per_m": 3.0, "outer_atoms_move_out_from_slab_middle_A": {"Ta": -0.26, "C": -0.03}}, "measured": ["Measured on TaC (phase not stated): mean surface energy 1.29 J/m² (1373 K).", "Measured on TaC (Fm-3m): work function 3.7 eV (vacuum work function).", "Measured on TaC (Fm-3m): work function 3.8 eV."], "structure": {"cell": {"a": 4.462}, "sites": [["Ta", "4a", 0, 0, 0], ["C", "4b", 0.5, 0.5, 0.5]], "relaxed_in": "r²SCAN", "starting_structure": "a measured one from the Crystallography Open Database", "slab": {"atoms": 40, "thickness_A": 15.8, "surface_cell": {"a": 4.46, "b": 6.31, "gamma": 90.0}}}, "ground_state": {"method": "r²SCAN", "program": "dft", "energy_above_hull_meV_per_atom": 0, "magnetic_order": "none"}, "notes_on_the_results": {"notes": ["Another cut of this face gives 3.44 J/m²."]}, "run_times": {"this_property": ["The learned potential PET-OMat, first guess at the structure, which DFT may not use (2 atoms): 9 s on 4 vCPUs (AMD EPYC).", "The learned potential PET-OMat, screening and relaxations of candidate slabs, 3 runs (at most 112 atoms): from 15 s (1 face) to 41 s (7 faces) on 16 vCPUs, summing to 79 s.", "r²SCAN relaxation in a fixed cell, 4 runs (cell with vacuum): from 12 s (14 atoms, 144 k-points, 5 steps) to 73 s (40 atoms, 54 k-points, 4 steps) on 16 vCPUs (AMD EPYC), summing to 2.8 min.", "r²SCAN single point, 5 runs: from 8 s (2 atoms, 9,720 k-points) to 29 s (4 atoms, 4,914 k-points) on 4 vCPUs (AMD EPYC), summing to 93 s.", "r²SCAN single point, 3 runs (cell with vacuum): from 13 s (20 atoms, 234 k-points) to 52 s (40 atoms, 117 k-points) on 16 vCPUs, summing to 81 s.", "Together these used 94 vCPU-minutes.", "These runs were for 4 cuts of its faces together."]}}